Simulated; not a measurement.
{"formula": "Cs3P6N11", "space_group": "P4_132", "property": "lattice thermal conductivity", "of": {"temperature_K": 300}, "method": {"name": "the phonons' Boltzmann equation with three-phonon, four-phonon and isotope scattering, and wave-like tunnelling between branches, on forces from r²SCAN", "program": "The DFT code, phono3py 4.13 and FourPhonon 1.3, with our own scripts for the force constants", "known_error": "In our test of r²SCAN near 300 K on 44 crystals that are bonded in three dimensions, it lay typically 13% above single crystals' measured values and 50% above polycrystals', and one in ten was off by a factor of 2."}, "notes": ["The crystal is taken as perfectly ordered, and any mixing of its elements on one kind of site, as in a solid solution, would usually lower the conductivity, and greatly if their masses differ widely.", "The conductivity is a mean over directions, for the perfect lattice as it is at 0 K, whether or not that survives to this temperature.", "The force constants were fitted to the forces in 18 randomly displaced supercells, with Born charges found by perturbation theory with r²SCAN.", "The strongest bonds set the cubic forces' share, which says little of a loosely held atom.", "The carriers' medians are weighted by the heat that each mode carries, and that of the free path needn't be the product of the other two. These medians follow whichever modes still carry the heat, so more scattering can raise them.", "Branches are counted from the lowest at each wavevector.", "The phonons' mesh has 125 wavevectors, and a listed mode's share of the heat is that of all its equivalent wavevectors together. The modes nearest Γ also stand for the longer waves that the mesh misses, so their shares, and those of the lowest frequencies, depend on the mesh.", "Tunnelling between branches is in the conductivity, and is left out of the shares of the heat and of the medians.", "An element's sites are numbered in the order in which the structure lists them.", "Wavevectors q are in the reciprocal axes of the conventional cell.", "The remaining notes are on the crystal's structure and ground state.", "The gap in r²SCAN is typically 20 to 30% too narrow, by our tests."], "values": {"conductivity_W_per_m_K": 3.1, "isotopically_pure_conductivity_W_per_m_K": 3.1, "conductivity_in_100_nm_grains_W_per_m_K": 2.2, "frequency_below_which_heat_is_carried_in_100_nm_grains_cm-1": {"50%": 172, "90%": 513}, "percent_of_heat_by_the_lowest_three_branches_in_100_nm_grains": 22, "lattice_thermal_diffusivity_mm2_per_s": 1.9, "isochoric_heat_capacity_MJ_per_m3_K": 1.63, "heat_carriers": {"median_free_path_nm": 21, "median_speed_km_per_s": 2.4, "median_lifetime_ps": 25, "percent_of_heat_capacity_that_carries_half_the_heat": 1.1}, "frequency_below_which_heat_is_carried_cm-1": {"50%": 55, "90%": 435}, "percent_of_heat_by_frequency_cm-1": {"0 to 100": 57, "100 to 200": 13, "200 to 300": 9, "300 to 400": 9, "400 to 500": 4, "500 to 600": 2, "600 to 700": 2, "over 700": 3}, "percent_of_heat_by_branch": {"1": 14, "2": 18, "3": 13, "4": 0, "5": 0, "6": 0, "7 to 240": 55}, "modes_that_carry_the_most_heat": [{"branch": 3, "at": "q = (1/5, 0, 0)", "equivalent_wavevectors": 6, "frequency_cm-1": 35, "speed_km_per_s": 4.1, "lifetime_ps": 66, "percent_of_heat": 12.8}, {"branch": 2, "at": "q = (1/5, 0, 0)", "equivalent_wavevectors": 6, "frequency_cm-1": 24, "speed_km_per_s": 3.4, "lifetime_ps": 66, "percent_of_heat": 9.0}, {"branch": 2, "at": "q = (1/5, 1/5, 0)", "equivalent_wavevectors": 12, "frequency_cm-1": 30, "speed_km_per_s": 2.4, "lifetime_ps": 55, "percent_of_heat": 6.5}, {"branch": 1, "at": "q = (1/5, 1/5, 0)", "equivalent_wavevectors": 12, "frequency_cm-1": 30, "speed_km_per_s": 2.4, "lifetime_ps": 47, "percent_of_heat": 5.6}, {"branch": 1, "at": "q = (1/5, 0, 0)", "equivalent_wavevectors": 6, "frequency_cm-1": 23, "speed_km_per_s": 3.3, "lifetime_ps": 43, "percent_of_heat": 5.4}, {"branch": 11, "at": "q = (1/5, 1/5, 0)", "equivalent_wavevectors": 12, "frequency_cm-1": 55, "speed_km_per_s": 2.3, "lifetime_ps": 33, "percent_of_heat": 3.5}, {"branch": 1, "at": "q = (1/5, 1/5, 1/5)", "equivalent_wavevectors": 8, "frequency_cm-1": 36, "speed_km_per_s": 2.0, "lifetime_ps": 37, "percent_of_heat": 1.8}, {"branch": 2, "at": "q = (1/5, 1/5, 1/5)", "equivalent_wavevectors": 8, "frequency_cm-1": 36, "speed_km_per_s": 2.0, "lifetime_ps": 32, "percent_of_heat": 1.5}], "heat_capacity_weighted_anharmonic_linewidth_percent_of_frequency": 0.73, "cubic_forces_at_classical_thermal_displacements_percent_of_harmonic": 12, "four_phonon_percent_of_heat_carrying_phonons_scattering": 4, "tunnelling_percent_of_conductivity": 17}, "structure": {"cell": {"a": 10.682}, "sites": [["Cs", "4a", 0.375, 0.375, 0.375], ["Cs", "8c", 0.7711, 0.7711, 0.7711], ["P", "24e", 0.0424, 0.4503, 0.1815], ["N", "8c", 0.1932, 0.1932, 0.1932], ["N", "12d", 0.125, 0.1829, 0.4329], ["N", "24e", 0.0076, 0.3354, 0.2744]], "relaxed_in": "r²SCAN", "starting_structure": "a calculated one from the Materials Project"}, "ground_state": {"method": "r²SCAN", "program": "dft", "energy_above_hull_meV_per_atom": 0, "magnetic_order": "none"}, "notes_on_the_results": {"notes": ["The conductivity would be 4% higher without four-phonon scattering, and unchanged in the relaxation-time approximation.", "Our own correction for the longest sound waves, which phono3py's mesh samples poorly, gives 14% of the conductivity.", "The grains' walls are taken to scatter every phonon. The conductivity in grains includes 0.51 W/(m K) of tunnelling, which was calculated again with the walls' scattering added to the modes' widths.", "Tunnelling isn't calculated again for the mean values without four-phonon scattering and with one isotope of each element, but is held at 0.51 W/(m K).", "By the fitted force constants, the lowest optical mode at Γ is 42 cm⁻¹, with 100% of its kinetic energy on Cs (93% on Cs1); and the lowest mode of the waves that double the cell, at X, is 40 cm⁻¹, moving the atoms mostly across the wavevector, with 94% of its kinetic energy on Cs (76% on Cs1 and 18% on Cs2). A mode can be low because its atoms are heavy, so these shares needn't show which atom is held most loosely.", "A separate calculation of its harmonic spectrum, by frozen waves, found no imaginary mode at its own wavevectors."]}, "run_times": {"this_property": ["Drawing of randomly displaced supercells: 5 s on 4 vCPUs (AMD EPYC).", "r²SCAN single point, 22 runs: from 31 s (320 atoms, 1 k-point) to 1.7 min (400 atoms, 2 k-points) on 16 vCPUs (AMD EPYC), summing to 20 min.", "r²SCAN DFPT permittivity and Born charges with their ground state (80 atoms, 3×3×3 k-mesh, further k-points of its own for the field's response): 65 s on 16 vCPUs (AMD EPYC).", "phono3py and FourPhonon, phonon Boltzmann transport with three-phonon scattering and randomly sampled four-phonon processes, after a fit of force constants to given forces (80 atoms, 125 three-phonon q-points): 25 min on 16 vCPUs (AMD EPYC).", "Together these used 12 vCPU-hours."]}}